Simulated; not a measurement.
{"formula": "Ba2Pd5Ag5", "space_group": "Pmmm", "property": "plasma frequency and Fermi velocity", "method": {"name": "r²SCAN", "program": "The DFT code and BoltzTraP2 26.3.1", "known_error": "In our tests on 28 metals, its plasma frequencies missed the measured ones by 13% in the median and were mostly too high, most of all in the magnets Fe and FeSn, at 1.7 and 2.6 times the measured."}, "notes": ["BoltzTraP2 interpolated the bands from 990 irreducible k-points. The sums over the Fermi surface are at 300 K, without spin–orbit coupling. The plasma frequency is Drude's, unscreened. All electrons are taken to have one mean free path λ, which isn't calculated. Correlations that make electrons heavier are left out."], "values": {"plasma_frequency_eV": 3.88, "rms_fermi_velocity_1e5_m_per_s": 7.44, "resistivity_times_mean_free_path_1e-16_ohm_m2": 25.1, "lowest_plasma_frequency_eV": 3.33, "highest_plasma_frequency_eV": 4.78, "resistivity_times_mean_free_path_along_best_axis_1e-16_ohm_m2": 18.2, "resistivity_times_mean_free_path_along_worst_axis_1e-16_ohm_m2": 32.0}, "structure": {"cell": {"a": 4.43, "b": 5.708, "c": 9.849}, "sites": [["Ba", "1a", 0, 0, 0], ["Ba", "1g", 0, 0.5, 0.5], ["Pd", "1d", 0.5, 0, 0.5], ["Pd", "4v", 0.5, 0.2484, 0.2501], ["Ag", "1f", 0.5, 0.5, 0], ["Ag", "2q", 0, 0, 0.3334], ["Ag", "2r", 0, 0.5, 0.173]], "relaxed_in": "r²SCAN", "starting_structure": "a calculated one from the Alexandria database"}, "ground_state": {"method": "r²SCAN", "program": "dft", "energy_above_hull_meV_per_atom": 2, "magnetic_order": "none"}, "notes_on_the_results": {"notes": ["The plasma frequency is 4.78 eV along a, 3.36 along c and 3.33 along b, with a root mean square of 3.88. On their own k-mesh, these sums have 0.22 states per eV and atom at the Fermi level.", "The resistivity times λ is 18.2 × 10⁻¹⁶ Ω m² along a, 29.8 along c and 32.0 along b, with a harmonic mean of 25.1."]}, "run_times": {"this_property": ["r²SCAN single point with band energies, 8 runs (12 atoms, 180 k-points): from 14 s (bands at 64 k-points) to 36 s (bands at 320 k-points) on 16 vCPUs (AMD EPYC), summing to 3.5 min.", "BoltzTraP2, band interpolation and Boltzmann transport, 4 runs (12 atoms, 6 bands): from 4 s (64 irreducible k-points) to 7 s (990 irreducible k-points) on 4 vCPUs (Intel Xeon), summing to 21 s.", "Together these used 57 vCPU-minutes."]}}